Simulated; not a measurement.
{"formula": "AcB2O4Br", "space_group": "P-1", "property": "refractive index and optical absorption", "method": {"name": "r²SCAN by independent particles, moved to HSE06's gap, without excitons, local fields, phonons or spin–orbit coupling", "program": "dft", "known_error": "In our tests on 54 crystals with direct gaps over 1.2 eV, it missed the refractive index measured below the gap by 3% on average, while Abbe numbers were about a quarter too high, and absorption near the edge was often only half the measured."}, "notes": ["Coordinates of k are in the reciprocal axes of the conventional cell.", "The remaining notes are on the crystal's structure and ground state.", "The gap in r²SCAN is typically 20 to 30% too narrow, by our tests."], "caution": "Some of these results are doubtful; see the notes after them.", "structure": {"cell": {"a": 4.308, "b": 6.789, "c": 8.736, "alpha": 81.81, "beta": 89.7, "gamma": 72.13}, "sites": [["Ac", "2i", 0.2211, 0.0301, 0.2155], ["B", "2i", 0.1603, 0.3524, 0.8606], ["B", "2i", 0.4415, 0.4401, 0.1803], ["O", "2i", 0.1062, 0.469, 0.1671], ["O", "2i", 0.1603, 0.1583, 0.9181], ["O", "2i", 0.3659, 0.7563, 0.8035], ["O", "2i", 0.4669, 0.3793, 0.8329], ["Br", "2i", 0.1447, 0.2176, 0.5416]], "relaxed_in": "r²SCAN", "starting_structure": "a guess, made by putting other elements into another crystal's structure, and relaxing or resizing it with learned potentials"}, "values": {"refractive_index_at_long_wavelengths": 1.81, "electronic_permittivity": 3.26, "refractive_index_at_589_nm": 1.83, "refractive_index_at_589_nm_by_polarisation": {"at 21° from c": 1.81, "at 39° from a": 1.84, "at 36° from b": 1.84}, "birefringence_at_long_wavelengths": 0.029, "birefringence_at_589_nm": 0.029, "abbe_number": 48, "onset_of_direct_absorption_at_1_per_μm_eV": 6.19, "onset_above_band_gap_eV": 0.29, "onset_of_direct_absorption_at_10_per_μm_eV": 6.89, "direct_absorption_at_589_nm_per_μm": 0, "efficiency_of_an_ideal_solar_cell_0.5_μm_thick_by_direct_absorption_percent": 0.0}, "ground_state": {"method": "r²SCAN", "program": "dft", "energy_above_hull_meV_per_atom": 0, "magnetic_order": "none"}, "notes_on_the_results": {"notes": ["Every transition is moved up by 0.63 eV, which makes the least direct gap 5.91 eV, as in HSE06. That is also its band gap, to within 0.02 eV.", "The transition across r²SCAN's least direct gap, at the zone-boundary point k = (0, 0, 0.5), is weak: its Kane energy 2|p|²/m is 0.08 eV, as a mean over polarisations. The first transition at that point whose mean Kane energy is 1 eV or more lies 0.66 eV higher.", "Some polarisation reaches 1 per μm at 5.93 eV, and at 6.37 eV all of them do, a spread of 0.44 eV. The first polarisation lies at 29° from b and the last at 40° from a, 87° apart.", "Up to 13 eV, the mean ε₂, smoothed by 0.1 eV, has a peak of 6.0 at 8.4 eV.", "Spin–orbit coupling, which is left out, narrows the least direct gap by 0.05 eV, and may move the onsets by as much.", "The onsets share the error of HSE06's gap. In our tests on crystals other than halides to which it gave 4 to 6 eV, HSE06 missed 14 measured band gaps by 0.4 eV on average, nearly always too narrow, and 28 edges of absorption by as much, either way."]}, "run_times": {"this_property": ["HSE06 single point with band energies (16 atoms, 30 k-points, bands at 7 k-points): 21 s on 16 vCPUs (AMD EPYC).", "r²SCAN single point with independent-particle optics (16 atoms, 80 k-points, 75 empty bands, k·p interpolation between the k-points): 16 min on 4 vCPUs (Intel Xeon).", "r²SCAN single point with independent-particle optics (16 atoms, 80 k-points, 1 k-point for the optics, 56 empty bands): 9 s on 16 vCPUs (AMD EPYC).", "Together these used 72 vCPU-minutes."]}}